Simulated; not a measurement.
{"formula": "KCN", "space_group": "Pmmn", "property": "effective masses", "method": {"name": "r²SCAN without spin–orbit coupling or phonons, as the bare bands' conductivity masses, averaged over each edge's carriers at 300 K", "program": "The DFT code and BoltzTraP2 26.3.1", "known_error": "We have no test on bands as narrow as its holes', whose masses depend strongly on the functional, and whose real carriers often hop as small polarons, while in our tests the electrons' masses of 12 semiconductors were 8% off HSE06's."}, "notes": ["A carrier's mass is the harmonic mean over directions.", "The distance to the next band is the least at one k-point, among the states within 0.1 eV of the edge.", "Coordinates of k are in the reciprocal axes of the conventional cell.", "The remaining notes are on the crystal's structure and ground state.", "The gap in r²SCAN is typically 20 to 30% too narrow, by our tests."], "structure": {"origin_choice": 2, "cell": {"a": 4.199, "b": 6.085, "c": 5.3}, "sites": [["K", "2a", 0.25, 0.25, 0.225], ["C", "2b", 0.25, 0.75, 0.3593], ["N", "2b", 0.25, 0.75, 0.1387]], "relaxed_in": "r²SCAN", "starting_structure": "a calculated one from the Materials Cloud three-dimensional crystals database, as copied in the data set Massive Atomic Diversity"}, "values": {"electron_mass_mₑ": 1.3, "electron_masses_by_direction_mₑ": {"along b": 0.7, "along a": 1.7, "along c": 3.4}, "electron_density_of_states_mass_mₑ": 1.5, "effective_density_of_conduction_states_at_300_K_per_cm3": 4.8e+19, "conduction_bottom_at": "Γ", "distance_to_the_next_conduction_band_eV": 0.95, "hole_mass_mₑ": 4.0, "hole_masses_by_direction_mₑ": {"along c": 2.7, "along b": 4.6, "along a": 5.9}, "hole_density_of_states_mass_mₑ": 3.9, "effective_density_of_valence_states_at_300_K_per_cm3": 2e+20, "valence_top_at": "zone-boundary point k = (0, 0, 0.5)", "distance_to_the_next_valence_band_eV": 0.18}, "ground_state": {"method": "r²SCAN", "program": "dft", "energy_above_hull_meV_per_atom": 121, "magnetic_order": "none"}, "run_times": {"this_property": ["r²SCAN single point with band energies, 3 runs (6 atoms, 72 k-points): from 9 s (bands at 81 k-points) to 16 s (bands at 287 k-points) on 4 vCPUs (AMD EPYC), summing to 36 s.", "r²SCAN single point with band energies, 2 runs (6 atoms, 72 k-points, bands at 320 k-points): 6 to 10 s each on 16 vCPUs (AMD EPYC).", "BoltzTraP2, band interpolation and Boltzmann transport (6 atoms, 4 bands, 578 irreducible k-points): 11 s on 4 vCPUs (Intel Xeon).", "Together these used 7.4 vCPU-minutes."]}}